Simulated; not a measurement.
{"formula": "La2Y", "space_group": "R-3m", "property": "orbital make-up of the electronic states", "method": {"name": "r²SCAN, with Löwdin's projections of the states", "program": "our DFT code", "known_error": "In our tests on 61 crystals, our DFT code and VASP agreed within 0.05 eV on a centre and 1 point on a share nine times in ten, but another choice of orbitals often changes a share by 10 to 60% of itself, and typically moves a centre by 0.1 eV, or by 0.3 for an early metal's d and 0.7 for a metal's p."}, "notes": ["Our DFT code projects the states on free atoms' orbitals, made orthogonal by Löwdin's method, and our own script averages over energy, so counts and shares are approximate."], "caution": "Some of these results are doubtful; see the notes after them.", "structure": {"cell": {"a": 3.744, "c": 27.166}, "sites": [["La", "6c", 0, 0, 0.2229], ["Y", "3a", 0, 0, 0]], "relaxed_in": "r²SCAN", "starting_structure": "a calculated one from the Alexandria database"}, "values": {"filled_shells": null, "shares_at_the_fermi_level_percent": null}, "ground_state": {"method": "r²SCAN", "program": "our DFT code", "energy_above_hull_meV_per_atom": 47, "magnetic_order": "ferromagnetic"}, "notes_on_the_results": {"notes": ["A run for this analysis departs from the ground state's: a moment differs by 0.33 μB. So one of the two isn't converged, or they are in different states. For that reason its figures, which follow, don't count as the crystal's values. Filled states per atom, of the shells that this analysis covers, with their centre, and in brackets their mean energies around the 10% and the 90% mark: La 5d, 2.3 electrons at −0.89 eV (−1.74 to −0.17); La 4f, 0.1 electrons at −0.52 eV (−1.30 to −0.06); Y 4d, 1.9 electrons at −0.75 eV (−1.70 to −0.14). Energies are from the Fermi level, and states are counted down to −12 eV, or −17 for La 5d and Y 4d. A shell may have gaps between its marks, and a little weight in a distant band can pull either one far out. The d shells of La and Y are wide enough to take in part of their neighbours' states, so their counts can be too high. The f shell of La is empty in the free atom, so what is counted in it is mixed in from other states, and depends much on the projection.", "A run for this analysis departs from the ground state's: a moment differs by 0.33 μB. So one of the two isn't converged, or they are in different states. For that reason its figures, which follow, don't count as the crystal's values. States at the Fermi level, per eV and per atom of each element: La 5d 1.069, La 4f 0.113 and Y 4d 0.819. So the states there are 61% La 5d, 6% La 4f, 23% Y 4d and 10% in other orbitals. The d shells of La and Y are wide enough to take in part of their neighbours' states, so their shares can be too high. The f shell of La is empty in the free atom, so its share depends much on the projection. All the states, of both spins, per eV and atom: 1.176 at the Fermi level. Below it they average 1.520 over 0.3 eV and 1.492 over 1.5 eV, and above it 1.659 and 1.720. Within 1.5 eV of the Fermi level, and averaged over about 0.1 eV, that density is highest (2.22) at +1.15 eV. It is lowest (1.18) at the Fermi level.", "The remaining notes are on the crystal's structure and ground state.", "Another structure of this formula, one from Alexandria in space group Immm, lies 9 meV per atom below the crystal.", "DFT often gives a metal weak moments that the real one lacks, so this one's may not be real."]}, "run_times": {"this_property": ["Our DFT code, r²SCAN single point with density of states, 4 runs (3 atoms, 20×20×20 k-mesh for the density of states, spin-polarised): from 75 s (11×11×11 k-mesh) to 4.5 min (17×17×17 k-mesh) on 16 vCPUs, summing to 8.6 min."]}}